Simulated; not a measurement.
{"formula": "CdO", "space_group": "R3m", "property": "infrared spectrum", "method": {"name": "r²SCAN, from the harmonic vibrations at Γ and the Born charges", "program": "dft", "known_error": "In our tests of r²SCAN on 200 measured infrared and Raman lines of 41 crystals, half of the frequencies were within 1.6% and nine in ten within 7%, soft ones worst, but no intensity was compared with a measurement."}, "notes": ["By symmetry, the optical modes are 5A1 + 5E, seen in both Raman and infrared spectra.", "Only a few kinds of bond are examined in naming a mode's motion, so it may also stretch others.", "The lines are at their harmonic, transverse frequencies. Stability away from Γ wasn't calculated. Intensities are areas, averaged over directions and for a mole of the formula as it's written. A relative one has the largest as 100. Brackets give the direction of the field that is absorbed. Only the main shares of the kinetic energy are given.", "The remaining notes are on the crystal's structure and ground state.", "The gap of an oxide of Zn, Cd, In or tetravalent Sn in r²SCAN is often half the real one."], "caution": "Some of these results are doubtful; see the notes after them.", "structure": {"cell": {"a": 3.618, "c": 25.872}, "sites": [["Cd", "3a", 0, 0, 0], ["Cd", "3a", 0, 0, 0.2219], ["Cd", "3a", 0, 0, 0.4441], ["O", "3a", 0, 0, 0.0852], ["O", "3a", 0, 0, 0.3075], ["O", "3a", 0, 0, 0.5293]], "relaxed_in": "r²SCAN", "starting_structure": "a calculated one from the Alexandria database"}, "values": {"infrared_active_lines": 10, "strongest_line_cm-1": null}, "ground_state": {"method": "r²SCAN", "program": "dft", "energy_above_hull_meV_per_atom": 84, "magnetic_order": "none"}, "notes_on_the_results": {"notes": ["In r²SCAN the least direct gap is only 0.12 eV, under our limit of 0.3 eV, below which the response to a field may not be converged. So the spectrum's numbers are only as calculated, and none but the number of lines counts as a value.", "The Born charges, as means over directions and each element's atoms, are 2.38 for Cd and −2.38 for O.", "The remaining notes are on the crystal's structure and ground state.", "The crystal lies 84 meV per atom above another structure of this formula, a measured one (COD 9006671) in space group Fm-3m."]}, "run_times": {"this_property": ["r²SCAN DFPT Γ-point phonons, permittivity and Born charges with their ground state (6 atoms, 432 k-points, 5,324-point k-mesh for the density and further k-points of its own for the field's response): 73 s on 16 vCPUs (AMD EPYC)."]}}